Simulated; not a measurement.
{"formula": "TaNi3Zn2", "space_group": "P4/mmm", "property": "Bader charges", "method": {"name": "r²SCAN, with Bader's analysis of the density", "program": "our DFT code", "known_error": "In our tests on over 100 crystals, our DFT code's and VASP's mean charges of an element differed by 0.01 e in the median, and by about 0.3 e at most, in perchlorates, where our DFT code's match a calculation with all the electrons."}, "notes": ["Sites are numbered by element in the order of the structure's list, and are given only where an element's atoms differ by 0.05 e or more.", "A Bader charge is not an oxidation state: in a salt it's usually smaller, and in an alloy it also counts how the atoms share the space.", "Our own script averages the atoms' charges, and gives any maximum of the density on a bond between two like atoms of a non-metal or metalloid to those atoms.", "Electrons between the atoms, as in an electride, count as an atom's unless the density has a maximum there.", "The values leave out spin–orbit coupling."], "structure": {"cell": {"a": 2.758, "c": 9.768}, "sites": [["Ta", "1a", 0, 0, 0], ["Ni", "1d", 0.5, 0.5, 0.5], ["Ni", "2h", 0.5, 0.5, 0.1873], ["Zn", "2g", 0, 0, 0.3439]], "relaxed_in": "r²SCAN", "starting_structure": "a calculated one from the Alexandria database"}, "values": {"mean_charges_e": {"Ta": 0.88, "Ni": -0.43, "Zn": 0.21}, "charges_of_unlike_sites_e": {"Ni1": -0.23, "Ni2": -0.53}, "mean_basin_volumes_Å3": {"Ta": 14.1, "Ni": 12.6, "Zn": 11.2}}, "ground_state": {"method": "r²SCAN", "program": "our DFT code", "energy_above_hull_meV_per_atom": 42, "magnetic_order": "none"}, "run_times": {"this_property": ["Our DFT code, r²SCAN single point with Bader charges (6 atoms, 1,176 k-points): 16 s on 4 vCPUs (AMD EPYC)."]}}